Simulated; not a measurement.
{"formula": "C28H37N3O9", "space_group": "P1", "property": "spin–orbit splittings at the band edges", "method": {"name": "r²SCAN with spin–orbit coupling", "program": "dft", "known_error": "In our tests on 11 semiconductors with no atom heavier than tellurium, r²SCAN's split-off energies were typically 5% under the measured ones (in Carrier and Wei, arXiv:cond-mat/0403409), while its gaps are usually too narrow, and its spin splittings have had only one test against measurement (Sakano et al., arXiv:1205.3005)."}, "notes": ["The bands, and so the gap, were made self-consistent with spin–orbit coupling, with no atom moved.", "Coordinates of k are in the reciprocal axes of the conventional cell.", "The remaining notes are on the crystal's structure and ground state.", "In a crystal of molecules, the gap in r²SCAN+rVV10 was typically 35 to 45% narrower than by G₀W₀ in our tests."], "structure": {"cell": {"a": 7.338, "b": 7.738, "c": 11.845, "alpha": 78.87, "beta": 74.18, "gamma": 89.33}, "sites": [["C", "1a", 0, 0, 0], ["C", "1a", 0.0033, 0.3502, 0.3271], ["C", "1a", 0.1231, 0.0067, 0.3334], ["C", "1a", 0.1399, 0.2725, 0.6866], ["C", "1a", 0.1345, 0.3065, 0.2279], ["C", "1a", 0.1737, 0.4309, 0.6057], ["C", "1a", 0.2021, 0.1357, 0.2298], ["C", "1a", 0.2304, 0.1222, 0.6559], ["C", "1a", 0.2989, 0.4392, 0.4923], ["C", "1a", 0.3549, 0.1241, 0.5437], ["C", "1a", 0.3902, 0.2859, 0.4592], ["C", "1a", 0.4219, 0.3801, 0.8478], ["C", "1a", 0.4441, 0.9546, 0.52], ["C", "1a", 0.4602, 0.9543, 0.1384], ["C", "1a", 0.4878, 0.8582, 0.0313], ["C", "1a", 0.5127, 0.3055, 0.3368], ["C", "1a", 0.5817, 0.4079, 0.7328], ["C", "1a", 0.6305, 0.878, 0.7718], ["C", "1a", 0.6641, -0.0019, 0.1431], ["C", "1a", 0.6881, 0.1698, 0.1815], ["C", "1a", 0.7046, 0.8418, 0.9795], ["C", "1a", 0.7753, 0.8493, 0.842], ["C", "1a", 0.7885, 0.0005, 0.0137], ["C", "1a", 0.8238, 0.5871, 0.4324], ["C", "1a", 0.8583, 0.5853, 0.9375], ["C", "1a", 0.9318, 0.2217, 0.4307], ["C", "1a", 0.9468, 0.5353, 0.3217], ["C", "1a", 0.9919, 0.0508, 0.4311], ["H", "1a", 0.0372, 0.8994, 0.0671], ["H", "1a", 0.0506, 0.1281, 0.0076], ["H", "1a", 0.0444, 0.2672, 0.775], ["H", "1a", 0.0768, 0.9751, 0.9121], ["H", "1a", 0.108, 0.55, 0.6292], ["H", "1a", 0.1652, 0.8715, 0.339], ["H", "1a", 0.1854, 0.4066, 0.1476], ["H", "1a", 0.2055, -0.0012, 0.7205], ["H", "1a", 0.2448, 0.701, 0.093], ["H", "1a", 0.3021, 0.4613, 0.8371], ["H", "1a", 0.3678, 0.2425, 0.8705], ["H", "1a", 0.3916, 0.2084, 0.0662], ["H", "1a", 0.3976, 0.9057, 0.4516], ["H", "1a", 0.3972, 0.8602, 0.2206], ["H", "1a", 0.4297, 0.5814, 0.3453], ["H", "1a", 0.4056, 0.8543, 0.602], ["H", "1a", 0.427, 0.6074, 0.1254], ["H", "1a", 0.4377, 0.527, 0.9682], ["H", "1a", 0.4368, 0.9452, 0.9634], ["H", "1a", 0.5332, 0.3663, 0.6624], ["H", "1a", 0.5091, 0.7845, 0.8105], ["H", "1a", 0.5982, -0.0297, 0.4871], ["H", "1a", 0.5815, 1.0122, 0.7682], ["H", "1a", 0.6301, 0.5461, 0.7031], ["H", "1a", 0.6485, 0.2812, 0.1228], ["H", "1a", 0.7022, 0.3305, 0.7463], ["H", "1a", 0.6909, 0.5081, 0.4658], ["H", "1a", 0.6964, 0.8621, 0.6803], ["H", "1a", 0.7529, 0.62, 0.1113], ["H", "1a", 0.7927, 0.7257, 0.4137], ["H", "1a", 0.7942, 0.2552, 0.9426], ["H", "1a", 0.834, 0.1928, 0.1828], ["H", "1a", 0.8343, 0.8335, 0.2156], ["H", "1a", 0.8329, 0.2536, 0.5094], ["H", "1a", 0.8951, 0.5613, 0.5035], ["H", "1a", 0.8885, 0.951, 0.8027], ["H", "1a", 0.9383, -0.0512, 0.5102], ["O", "1a", 0.0023, 0.646, 0.2284], ["O", "1a", 0.3272, 0.5962, 0.417], ["O", "1a", 0.4835, 0.414, 0.946], ["O", "1a", 0.5677, 0.1565, 0.3018], ["O", "1a", 0.5612, 0.451, 0.269], ["O", "1a", 0.6997, 0.8504, 0.225], ["O", "1a", 0.7398, 0.1445, 0.9351], ["O", "1a", 0.8623, 0.6816, 0.8291], ["O", "1a", 0.9273, 0.4406, 0.9496], ["N", "1a", 0.337, 0.1005, 0.1317], ["N", "1a", 0.3862, 0.6882, 0.0586], ["N", "1a", 0.7739, 0.6738, 0.0236]], "relaxed_in": "r²SCAN+rVV10", "starting_structure": "a measured one from the Crystallography Open Database"}, "values": {"r²SCAN_gap_without_the_coupling_eV": 2.2, "r²SCAN_gap_with_the_coupling_eV": 2.2, "valence_top_at": "zone-boundary point k = (0, 0.5, 0.5)", "conduction_bottom_at": "Γ", "valence_spin_splitting_meV": 0, "valence_spin_splitting_coefficient_α_eV_Å": "under 0.05", "conduction_spin_splitting_meV": 0, "conduction_spin_splitting_coefficient_α_eV_Å": "under 0.05"}, "ground_state": {"method": "r²SCAN+rVV10", "program": "dft", "energy_above_hull_meV_per_atom": 162, "magnetic_order": "none"}, "notes_on_the_results": {"notes": ["Without the coupling, neither edge is a threefold level that lies clear of the other bands, so no split-off energy is given.", "Spins at the valence edge: the band's two branches lie within 1 meV of each other. Near the zone-boundary point k = (0, 0.5, 0.5) they have no splitting that is linear in k, or one with a coefficient under 0.05 eV Å.", "Spins at the conduction edge: the band's two branches lie within 1 meV of each other. Near Γ they have no splitting that is linear in k, or one with a coefficient under 0.05 eV Å.", "The remaining notes are on the crystal's structure and ground state.", "Its volume ends 7% smaller than in the measured structure from which it began. The calculation leaves out thermal and zero-point expansion."]}, "run_times": {"this_property": ["r²SCAN single point, 2 runs (77 atoms): 26 s (18 k-points) and 56 s (72 k-points) on 16 vCPUs.", "r²SCAN single point with band energies, 2 runs (77 atoms, 18 k-points): 37 s (bands at 29 k-points) and 76 s (bands at 81 k-points) on 16 vCPUs (Intel Xeon).", "r²SCAN+SOC single point with band energies (77 atoms, 18 k-points, with a search for the band edges over many further k-points): 2.5 min on 16 vCPUs (Intel Xeon).", "Together these used 91 vCPU-minutes."]}}